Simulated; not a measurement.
{"formula": "SnVSe2", "space_group": "P-6m2", "property": "optical response and colour of a metal", "method": {"name": "r²SCAN", "program": "dft", "known_error": "In our tests on 21 metals, its reflectance near 633 nm missed the measured one by 4 percentage points in the median, but by 19 to 28 in copper, TiN and AuAl₂, and in an earlier test by 38 in VN."}, "notes": ["The spectrum is that of independent particles, without local fields or spin–orbit coupling. The free electrons' damping isn't calculated, but taken as 0.1 eV. The transitions between bands are smeared by 0.1 eV, and their lifetimes, which would smooth peaks and dips, are left out.", "A reflectance is a flat surface's at normal incidence, and the colour is that of its mirror reflection in daylight. They and ε are means over polarisations. The film is free-standing and has that mean ε, and the sunlight is AM1.5G. The sphere is far smaller than the wavelength, and a value for a range is a mean over photon energy. The dip is the lowest clear local minimum from 390 to 750 nm, and its place is only rough.", "These are the figures of the magnetic order that is given, and can change much with that order. The plasma energy and colour can be far off if the moments are false. Its magnetic order, with its orbitals, has less symmetry than the structure, and so adds to any difference between polarisations. Domains, or warmth, would average that part out.", "The lowest plasmon is taken as the first energy at which ε₁ rises through zero with an ε₂ under 2, or under 5 if that zero is sharp. The strongest peak of energy loss can lie far higher.", "The remaining notes are on the crystal's structure and ground state.", "Without a U, r²SCAN can turn an insulating sulfide or selenide with moments into a metal, as r²SCAN did GaV₄S₈ in our tests, though most such metals had no gap in HSE06 either.", "r²SCAN can give a metal moments that are too large, or that the real one lacks, and can choose the wrong order."], "caution": "The crystal's structure or ground state is in some doubt; see the notes after the results.", "structure": {"cell": {"a": 3.409, "c": 8.969}, "sites": [["Sn", "1a", 0, 0, 0], ["V", "1d", "1/3", "2/3", 0.5], ["Se", "2g", 0, 0, 0.3284]], "relaxed_in": "r²SCAN", "starting_structure": "a calculated one from the Alexandria database"}, "values": {"unscreened_plasma_energy_of_free_electrons_eV": 3.94, "polarisation_of_plasmon_and_onset": "across c", "lowest_plasmon_eV": 7.19, "interband_onset_eV": null, "reflectance_percent": {"450 nm": 42, "550 nm": 45, "633 nm": 49, "650 nm": 49}, "permittivity_at_633_nm": {"ε1": 5.6, "ε2": 12}, "dip_in_reflectance": {"wavelength_nm": 490, "reflectance_percent": 39}, "interband_ε2": {"0.5 eV": 39, "0.75 eV": 16, "1 eV": 17, "1.25 eV": 14, "1.5 eV": 13, "2 eV": 12, "3 eV": 13, "5 eV": 8.0}, "colour_CIELAB": {"L*": 73, "a*": 4, "b*": 5, "C*": 7}, "sunlight_absorbed_by_an_opaque_piece_percent": 48, "daylight_through_a_10_nm_film_percent": 35, "width_of_hyperbolic_range_eV": null, "absorption_of_a_small_sphere_in_water_um2_per_um3": {"400 to 700 nm": 17, "700 to 1350 nm": 6.0}, "mean_interband_ε2_from_800_to_2500_nm": 18}, "ground_state": {"method": "r²SCAN", "program": "dft", "energy_above_hull_meV_per_atom": 134, "magnetic_order": "antiferromagnetic"}, "notes_on_the_results": {"notes": ["The free electrons' plasma energy is 3.94 eV (4.6 across c and 2.0 along c). The plasmon is given for light polarised across c, where the crystal conducts best. That polarisation's ε₁ first rises through zero at 2.36 eV, but with an ε₂ of 8.5 that is too damped to count as a plasmon. The lowest zero that is sharp, or has little loss, is the plasmon at 7.19 eV. By axis, the lowest plasmons are: 7.19 eV (a zero at 2.36 eV is too damped) across c and none under 8 eV (a zero at 0.46 eV is too damped) along c.", "For light polarised across c, the ε₂ of the transitions between bands is already over 1 at 0.3 eV, the lowest energy that is looked at, so no onset is given. A clear window, in which it stays under 1 just above the plasmon, is looked for only where the plasmon lies under 5 eV.", "At 633 nm, by axis, ε is −2.8 + 11i across c and 22 + 13i along c. Depending on the polarisation, the reflectance runs from 40 to 61%, a contrast of 20 points by the unrounded values.", "Between 0.5 and 5 eV, a small sphere of it in water absorbs with its most prominent peak at 2.33 eV, where its cross-section for each volume is 20 μm² per μm³ and ε is −1.7 + 8.2i for the polarisation that absorbs most. By 5 eV that cross-section has risen further, to 78. The sphere's plasmon needs ε₁ near −3.5 and a small ε₂.", "From 0.60 eV to 0.95 eV the crystal is hyperbolic: ε₁ is negative for one polarisation and positive for another, and in both larger in size than ε₂. The loss matters least at 0.70 eV, where ε is −45 + 29i across c and 12 + 6.4i along c. Its lower end is set by the positive ε₁, and just beyond it ε is 7.0 + 7.4i along c. Its upper end is set by the negative ε₁, and just beyond it ε is −22 + 22i across c.", "The order of its spins splits polarisations that the structure makes alike, so its contrast between polarisations and any hyperbolic range may owe something to that order, and aren't given as values.", "The remaining notes are on the crystal's structure and ground state.", "In its magnetic order, a distortion strains the crystal by up to 0.9% and shifts atoms by up to 0.03 Å, which is averaged out in the structure that is given."]}, "run_times": {"this_property": ["r²SCAN single point with independent-particle optics (8 atoms, 1,600 k-points, 122 bands, k·p interpolation between the k-points, spin-polarised): 3.0 min on 16 vCPUs (AMD EPYC)."]}}